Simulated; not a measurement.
{"formula": "Yb3Al5O12", "space_group": "Ia-3d", "property": "orbital make-up of the electronic states", "method": {"name": "r²SCAN, with Löwdin's projections of the states", "program": "our DFT code", "known_error": "In our tests on 61 crystals, our DFT code and VASP agreed within 0.05 eV on a centre and 1 point on a share nine times in ten, but another choice of orbitals often changes a share by 10 to 60% of itself, and typically moves a centre by 0.1 eV, or by 0.3 for an early metal's d and 0.7 for a metal's p."}, "notes": ["Our DFT code projects the states on free atoms' orbitals, made orthogonal by Löwdin's method, and our own script averages over energy, so counts and shares are approximate.", "A shell's centre is the mean energy of the middle 80% of its filled states, over all its element's atoms, and its marks are the means around their 10% and 90% points. Its count includes its share of the bonds, so a formally empty shell has one too.", "What a shell has below the lowest energy that is counted, as in the 2s bands of N, O and F, is left out, so its count can be short.", "Energies are from the valence-band top, and states are counted down to −12 eV. A shell may have gaps between its marks, so its centre is a mean and needn't be a level. Weight in a distant band can pull a mark far out, and the centre too.", "The shares of the highest filled and the lowest empty state are means over any states that are degenerate with them. Those within 0.3 eV can differ, since a flatter band nearby can outweigh that state.", "The rest of the states lies in shells that aren't named, such as most elements' outer s, or in no orbital, as between the atoms. Most metals' empty p shells aren't projected on, so their neighbours' counts and shares take in part of that weight.", "The d shell of Yb is wide enough to take in part of the neighbours' states, so its weight in the filled states can be too high.", "These states are calculated without spin–orbit coupling, which would split Yb 4f.", "The remaining notes are on the crystal's structure and ground state.", "r²SCAN binds trivalent Yb too weakly, by about 0.6 eV for each Yb atom beyond its usual error, and divalent YbCl₂ by 0.4, in our tests against measurement. It also puts Yb's filled 4f levels too high, which narrows the gap of a compound of divalent Yb or closes it.", "Beside the open 4f shell of trivalent Ce, Eu or Yb, the gap in r²SCAN usually opens at the 4f levels, and was 4 to 8 times too narrow in our tests on five oxides.", "With spin–orbit coupling a gap in r²SCAN is usually too narrow, so it needn't be nearer the real one than the gap without.", "r²SCAN can choose the wrong magnetic order, or give one to a crystal that really has none."], "caution": "The crystal's structure or ground state is in some doubt; see the notes after the results.", "structure": {"cell": {"a": 11.916}, "sites": [["Yb", "24c", 0.125, 0, 0.25], ["Al", "16a", 0, 0, 0], ["Al", "24d", 0.375, 0, 0.25], ["O", "96h", 0.0301, 0.0519, 0.6493]], "relaxed_in": "r²SCAN", "starting_structure": "a measured one from the Crystallography Open Database"}, "values": {"filled_shells": {"Yb 5d": {"electrons_per_atom": 1.1, "centre_eV": -3.25, "lower_mark_eV": -5.5, "upper_mark_eV": -1.3}, "Yb 4f": {"electrons_per_atom": 13.1, "centre_eV": -1.16, "lower_mark_eV": -2.3, "upper_mark_eV": -0.2}, "Al 3p": {"electrons_per_atom": 0.7, "centre_eV": -3.8, "lower_mark_eV": -5.2, "upper_mark_eV": -2.0}, "O 2p": {"electrons_per_atom": 5.1, "centre_eV": -2.61, "lower_mark_eV": -5.0, "upper_mark_eV": -1.0}}, "shares_within_0.3_eV_of_the_valence_band_top_percent": {"Yb 4f": 88, "O 2p": 11, "the rest": 1}, "shares_within_0.3_eV_of_the_conduction_band_bottom_percent": {"Yb 4f": 89, "O 2p": 9, "the rest": 1}, "shares_of_the_highest_filled_state_percent": {"Yb 4f": 73, "O 2p": 26, "the rest": 1}, "shares_of_the_lowest_empty_state_percent": {"Yb 4f": 91, "O 2p": 8, "the rest": 1}}, "ground_state": {"method": "r²SCAN", "program": "our DFT code", "energy_above_hull_meV_per_atom": 0, "magnetic_order": "antiferromagnetic", "kind_of_order_is_decided_in_this_method": false}, "notes_on_the_results": {"notes": ["The remaining notes are on the crystal's structure and ground state.", "The magnetic order is undecided, since the lowest states are too close to rank with confidence.", "The gap depends on the order: in r²SCAN and on the same k-points, another state, with a net moment of 3.0 μB per formula unit, has a gap that is 0.09 eV narrower.", "The ground state's band edges weren't searched for again with spin–orbit coupling, so its gap with that may be too wide."]}, "run_times": {"this_property": ["Our DFT code, r²SCAN single point with density of states (80 atoms, 3×3×3 k-mesh, 7×7×7 k-mesh for the density of states, spin-polarised): 12 min on 16 vCPUs (Intel Xeon)."]}}